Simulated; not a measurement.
{"formula": "YSnF7", "space_group": "P2_1", "property": "relaxed structure and formation energy", "method": {"name": "r²SCAN", "program": "dft", "known_error": "On oxides and halides in our tests, it missed measured formation enthalpies by 0.07 eV per atom and volumes by 1% on average. Its competing phases and elements may have used any of our builds. Put on one zero, their energies agreed within 0.13 meV per atom in nine of ten, but about one magnetic run in fifty ended in another state."}, "notes": ["The values with spin–orbit coupling rest on a further run, with no atom moved. All the others leave it out.", "The hull is built from a list of measured and predicted phases of these elements, in the same method. Most of those were relaxed by a learned potential and then loosely by DFT, which in a few left the potential's cell as it was.", "In our tests the cohesive energies of 22 transition metals missed by 0.4 eV per atom on average, and a compound carries its elements' errors in proportion.", "A label such as F1 counts that element's sites, in the structure's order.", "The formation energy is relative to hcp Y (ferromagnetic in r²SCAN, unlike the real metal; the moments lower that metal by about 40 meV per Y atom), grey Sn and F₂ molecules.", "A real form can lie above another if it is made at high pressure or temperature. DFT can also misrank two forms, as r²SCAN puts rutile above anatase, and hcp Co above bcc.", "The gap of a halide in r²SCAN is typically 25 to 35% too narrow, by our tests."], "values": {"formation_energy_eV_per_atom": -3.51, "energy_above_hull_meV_per_atom": 8, "cohesive_energy_eV_per_atom": 5.01, "band_gap_eV": 6.06, "gap_is_direct": true, "least_direct_gap_eV": 6.06, "density_g_per_cm3": 4.21, "volume_Å3_per_atom": 14.92, "magnetic_order": "none", "formation_energy_with_spin_orbit_eV_per_atom": -3.507, "band_gap_with_spin_orbit_eV": 6.06, "least_direct_gap_with_spin_orbit_eV": 6.06, "dimensions_of_bonding": 3, "is_polar": true, "nearest_neighbours_Å": {"Sn–F": 1.96, "Y–F": 2.16}, "neighbours": {"Y": "8 F at 2.16 to 2.38 Å [YF₈ triangular dodecahedron]", "Sn": "6 F (2 at 1.96, 2 at 1.97 and 2 at 1.98 Å) [SnF₆ octahedron, angles 87 to 94°]", "F1": "2 Y at 2.16 and 2.20 Å (160° apart)", "F2, F3, F4, F5, F6 and F7": "1 Sn at 1.96 to 1.98 Å and 1 Y at 2.23 to 2.38 Å"}, "lowest_mixture_of_other_formulas": [{"formula": "SnF4", "space_group": "I4/mmm", "share_of_atoms": 0.556, "formation_energy_eV_per_atom": -2.623, "structure_is_from": "the Materials Project"}, {"formula": "YF3", "space_group": "Pnma", "share_of_atoms": 0.444, "formation_energy_eV_per_atom": -4.486, "structure_is_from": "the Materials Project"}], "energy_above_that_mixture_meV_per_atom": -59}, "measured": ["Measured at 293 K: a = 5.954 Å, b = 5.565 Å, c = 8.057 Å and β = 103.32° (European Journal of Solid State and Inorganic Chemistry 29, 659, 1992; COD 4030438). The relaxed volume is 3.3% larger. In the measured cell, the relaxed fractional coordinates put the farthest atom 0.32 Å from its measured place.", "Measured: volume 14.43 Å³/atom (293 K, diffraction)."], "structure": {"cell": {"a": 5.962, "b": 5.676, "c": 8.132, "beta": 102.7}, "sites": [["Y", "2a", 0.1565, 0, 0.1882], ["Sn", "2a", 0.3121, 0.0086, 0.7257], ["F", "2a", 0.0395, 0.7011, 0.0199], ["F", "2a", 0.0534, 0.7873, 0.7064], ["F", "2a", 0.1092, 0.2877, 0.7086], ["F", "2a", 0.2657, 0.0018, 0.4796], ["F", "2a", 0.3693, 0.0091, 0.9731], ["F", "2a", 0.4331, 0.7316, 0.2678], ["F", "2a", 0.4561, 0.2548, 0.2595]], "relaxed_in": "r²SCAN", "before_relaxation": {"source": "a calculated one from the Alexandria database", "space_group": "P2_1", "cell": {"a": 6.038, "b": 5.801, "c": 8.27, "beta": 103.32}, "sites": [["Y", "2a", 0.1542, 0, 0.1902], ["Sn", "2a", 0.3157, 0.0035, 0.7264], ["F", "2a", 0.0158, 0.7322, 0.0071], ["F", "2a", 0.0744, 0.7608, 0.7021], ["F", "2a", 0.0916, 0.2639, 0.7034], ["F", "2a", 0.275, 0.001, 0.4807], ["F", "2a", 0.3708, 0.0043, 0.9729], ["F", "2a", 0.4361, 0.7372, 0.2617], ["F", "2a", 0.44, 0.2631, 0.2578]]}}, "notes_on_the_results": {"notes": ["DFT reaches this structure both by itself and after a learned potential has taken the relaxation's first steps. No distortion of lower symmetry was looked for, except any that an order of spins or orbitals brings, so the crystal may be unstable against one.", "Through its 8 F, Y shares corners with 2 Y and 6 Sn. Through its 6 F, Sn shares corners with 6 Y.", "The crystal lies 8 meV per atom above another structure of this formula, one from the Materials Project in space group P2_1/c. That structure has a formation energy of −3.518 eV per atom and 14.5 Å³ per atom, and is listed with 36 atoms in its primitive cell. On its own mesh of k-points, that structure's gap is 6.2 eV in r²SCAN. The Materials Project or the COD lists a sample in that space group.", "No moments survive from a start with parallel spins.", "The band gap is direct, at Γ."]}, "run_times": {"relaxation_and_ground_state": ["The learned potential PET-MAD, first guess at the structure, which DFT may not use (18 atoms): 16 s on 4 vCPUs (AMD EPYC).", "r²SCAN single point, 3 runs (18 atoms): from 9 s (24 k-points) to 22 s (36 k-points, spin-polarised) on 4 vCPUs (AMD EPYC), summing to 52 s.", "r²SCAN single point (18 atoms, 160 k-points): 13 s on 16 vCPUs (AMD EPYC).", "r²SCAN relaxation, 2 runs (18 atoms, 36 k-points): 14 s (8 steps) and 16 s (7 steps) on 16 vCPUs (AMD EPYC).", "r²SCAN relaxation (18 atoms, 24 k-points, 6 steps): 24 s on 4 vCPUs (AMD EPYC).", "r²SCAN single point with band energies (18 atoms, 36 k-points, bands at 99 k-points): 13 s on 16 vCPUs (AMD EPYC).", "r²SCAN single point with band energies (18 atoms, 36 k-points, bands at 20 k-points): 16 s on 4 vCPUs (AMD EPYC).", "r²SCAN+SOC single point with band energies (18 atoms, 24 k-points, bands at 12 k-points): 17 s on 16 vCPUs (AMD EPYC).", "Together these used 27 vCPU-minutes."]}}